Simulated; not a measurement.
{"formula": "Ba3Sr2CaTe6", "space_group": "C2/m", "property": "electric field gradients and quadrupole couplings", "method": {"name": "r²SCAN+rVV10", "program": "dft", "known_error": "In our tests on 74 crystals, 83 quadrupole couplings of various elements lay typically 10% from the measured ones, and within 25% four times in five, though small ones can be far off."}, "notes": ["The gradients are for atoms at rest. Vzz is the tensor's principal value of largest size. A coupling is the size of eQVzz/h, for the isotope's tabulated quadrupole moment Q (Stone, IAEA, INDC(NDS)-0833, 2021). A site's number counts its element's sites in the structure's order.", "Spin–orbit coupling is left out, which can move the gradients at and beside Te. In our tests it moved some heavy elements' by next to nothing, and Bi's in Bi₂Se₃ by over half.", "The remaining notes are on the crystal's structure and ground state.", "The gap in r²SCAN+rVV10 is typically 20 to 30% too narrow, by our tests.", "With spin–orbit coupling a gap in r²SCAN+rVV10 is usually too narrow, so it needn't be nearer the real one than the gap without."], "caution": "Some of these results are doubtful; see the notes after them.", "values": {"sites": {"Ba1": {"Vzz_1e21_V_per_m2": -1.94, "asymmetry": 0.84, "Vzz_axis": "at 16° to its shortest bond (to Te)", "isotope": "137Ba", "quadrupole_coupling_size_MHz": 11.1, "highest_NQR_line_MHz": 6.13}, "Ba2": {"Vzz_1e21_V_per_m2": -1.51, "asymmetry": 0.88, "Vzz_axis": "at 48° to its shortest bond (to Te)", "isotope": "137Ba", "quadrupole_coupling_size_MHz": 8.64, "highest_NQR_line_MHz": 4.84}, "Sr": {"Vzz_1e21_V_per_m2": 0.67, "asymmetry": 0.23, "isotope": "87Sr", "quadrupole_coupling_size_MHz": 4.95, "highest_NQR_line_MHz": 0.822}, "Ca": {"Vzz_1e21_V_per_m2": 0.27, "asymmetry": 0.06, "isotope": "43Ca", "quadrupole_coupling_size_MHz": 0.268, "highest_NQR_line_MHz": 0.057}, "Te1": {"Vzz_1e21_V_per_m2": 2.85, "asymmetry": 0.01}, "Te2": {"Vzz_1e21_V_per_m2": -0.67, "asymmetry": 0.88}, "Te3": {"Vzz_1e21_V_per_m2": -3.33, "asymmetry": 0.3}}}, "structure": {"cell": {"a": 20.933, "b": 4.799, "c": 9.611, "beta": 103.37}, "sites": [["Ba", "2a", 0, 0, 0], ["Ba", "4i", 0.3326, 0, 0.6656], ["Sr", "4i", 0.3344, 0, 0.1681], ["Ca", "2c", 0, 0, 0.5], ["Te", "4i", 0.1603, 0, 0.5886], ["Te", "4i", 0.1697, 0, 0.0762], ["Te", "4i", 0.4979, 0, 0.266]], "relaxed_in": "r²SCAN+rVV10", "starting_structure": "a calculated one from the Alexandria database"}, "ground_state": {"method": "r²SCAN+rVV10", "program": "dft", "energy_above_hull_meV_per_atom": 17, "magnetic_order": "none"}, "notes_on_the_results": {"notes": ["Where the asymmetry is near 1, Vzz's sign and axis say little."]}, "run_times": {"this_property": ["r²SCAN+rVV10 single point with electric field gradients (12 atoms, 96 k-points): 13 s on 16 vCPUs (AMD EPYC)."]}}